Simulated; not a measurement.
{"material": "rutile TiO₂ with 6 Ge for Ti in 8 formula units, with its cations in a quasi-random order, stress-free", "wanted": "its permittivity, soft modes and gap, as a capacitor's dielectric", "series": ["rutile TiO₂ with 6 M for Ti in 8 formula units, with its cations in a quasi-random order, stress-free: M changes", "rutile TiO₂ with n times 1 Ge for Ti, with its cations in a quasi-random order, stress-free: the share changes"], "method": "Plane-wave PAW DFT in VASP 6.6.1 (a patched build, r10), at 0 K and without spin, in a neutral periodic cell, Ti₂Ge₆O₁₆. It has a cutoff of 600 eV, mostly the GW potentials, a correction for Pulay stress, and 16 k-points, moved a quarter of a step off Γ. Its cations' order is the one in that cell whose pair correlations are nearest to a random alloy's. The learned potential PET-MAD searched for distortions from 34 shaken starts, and PBEsol relaxed its lowest minimum. As the cell repeats, its remaining Ti atoms form endless rows of sites under 4.7 Å apart. Each functional relaxed the atoms and the lattice itself, and went on downhill wherever a vibration at Γ was unstable, alone or with a strain, whose stiffness was taken from the learned potential. So only distortions with this cell's period were tried. Force constants are by central differences: along all 69 directions in PBEsol, and along the soft and polar ones (8 in r²SCAN+rVV10 and 8 in the LDA) in the others, with PBEsol's between the rest. Optical permittivities and Born charges are by perturbation theory, which VASP doesn't have for meta-GGAs. So each permittivity that is labelled r²SCAN+rVV10 has that functional's structure and forces, but PBEsol's optical part and Born charges on that structure. For fields of 1 MV/cm, the atoms are relaxed at fixed strain under the field's forces on their zero-field Born charges, with the symmetry that the field leaves. Gaps are on a finer mesh through Γ. A hybrid's is for the r²SCAN+rVV10 structure, as PBEsol's gap there plus the hybrid's change from it on a coarse mesh. The dielectric-dependent hybrid is PBE0 with its share of exact exchange set to 1 over PBEsol's mean optical permittivity there. In r²SCAN+rVV10 the force on an atom of Ge has a numerical ripple as it crosses the real-space grid. That was measured by sliding the whole crystal rigidly, at one k-point, and taken off the force constants, though some of it remains in the structure and in the values in a field. ", "definitions": "Permittivities are relative and at fixed strain, for one domain with classical ions at 0 K, and have no part from moving walls, hopping defects or carriers. a, b and c are the conventional axes of the ideal rutile structure, as this cell deforms them. Where it shears them, values along a, b and c are along the three perpendicular directions that lie nearest to them. A mean is a third of the trace. A numerical range is for every force constant being 0.1 eV/Å² stiffer or softer, and a permittivity is given as over a value where a direction that carries a dipole is too flat to resolve. The permittivity between two fields is the change in electric displacement over the change in field, each applied to the relaxed cell. An axis's soft mode is the lowest transverse vibration that gives at least a tenth of the ions' permittivity along it, or else the one that gives most. Where several give about a tenth, a slight change in the forces can change which that is. A negative frequency is an imaginary one. A polar distortion is one that allows a polarisation which the ions on their ideal sites wouldn't, and may be only a dopant's off-centring. Shifts are from the nearest ideal sites, less the anions' mean shift. Their polarisation has no part from the electrons, and includes that of the atoms that move around a dopant or vacancy, which isn't ferroelectricity. Space groups hold within 0.012 Å, and coordinations are Hoppe's effective ones. A cell's framework is the bonds of the cations on Ti's sites, up to 1.3 times each one's mean length. The cell counts as its phase while it keeps most of the ideal framework's bonds, gains few others, and keeps roughly its shape, so it may be tilted, distorted, or rebuilt around a dopant.", "known_errors": ["Against measurements, where the first method is judged by marks that were set beforehand. In these checks alone, a cell with any polar distortion counts as having a 1/ε of 0, since none of the measured crystals is ferroelectric.", "1/ε of rutile, anatase, SnO₂ and GeO₂ at room temperature, in r²SCAN+rVV10, PBEsol and the LDA: 7 values are off by a mean 27%, 31% and 21%, or with signs −23%, −31% and −19% (mark 20%). That misses.", "1/ε of rutile, titanates and BaZrO₃ under 50 K, in r²SCAN+rVV10, PBEsol and the LDA: 6 values are off by a mean 32%, 49% and 31%, or with signs −27%, −49% and −2.7% (mark 20%). That misses.", "1/ε between undoped oxides or their axes, in r²SCAN+rVV10, PBEsol and the LDA: 20 changes are off by 23%, 24% and 26% of their mean size (mark 50%); the sign is right in 20, 20 and 20 of 20 (mark 80%). That passes. Scored again afterwards, with each polar cell's own permittivity: 20 changes are off by 24%, 26% and 26% of their mean size; the sign is right in 20, 19 and 20 of 20.", "1/ε with doping or alloying, in rutile, perovskites and MgO, where Al in rutile has only a sign, in r²SCAN+rVV10, PBEsol and the LDA: 7 changes are off by 132%, 122% and 136% of their mean size (mark 50%); the sign is right in 8, 5 and 7 of 10 (mark 80%). That misses. Scored again afterwards, with each polar cell's own permittivity: 7 changes are off by 62%, 72% and 63% of their mean size; the sign is right in 8, 6 and 7 of 10.", "SrTiO₃'s permittivity between ±1 MV/cm at room temperature, from a fit that is probably extrapolated, and which of two directions in rutile a field lowers more, in r²SCAN+rVV10, PBEsol and the LDA: 1 value is off by 39%, 54% and 17%, or with signs 39%, 54% and 17% (mark 30%); the sign is right in 1, 1 and 1 of 1 (mark 100%). That misses.", "Undoped oxides' soft modes at room temperature, in r²SCAN+rVV10, PBEsol and the LDA: 11 values are off by a mean 17%, 27% and 15%, or with signs −14%, −27% and −9% (mark 15%). That misses.", "Undoped oxides' lattice constants at room temperature, in r²SCAN+rVV10, PBEsol and the LDA: 12 values are off by a mean 0.2%, 0.3% and 1.2%, or with signs −0.2%, −0.3% and −1.2% (mark 0.5%). That passes.", "Undoped oxides' optical permittivity, which for the first method is PBEsol's on its structure, in r²SCAN+rVV10, PBEsol and the LDA: 7 values are off by a mean 15%, 16% and 15%, or with signs 15%, 16% and 15% (mark 10%). That misses.", "Undoped oxides' gaps, mostly optical ones, in HSE06, the dielectric-dependent hybrid, r²SCAN+rVV10, PBEsol and the LDA: 18 values are off by a mean 8%, 6%, 29%, 42% and 40%, or with signs −2.6%, 3.0%, −29%, −42% and −40% (mark 10%); 11 changes are off by 38%, 20%, 38%, 48% and 43% of their mean size (mark 50%); the sign is right in 10, 11, 10, 9 and 10 of 11 (mark 80%). That passes.", "Undoped rutile TiO₂ is much too soft here. Its permittivity in r²SCAN+rVV10 is about 270 along a and 440 along c, against a measured 90 and 167 at room temperature, and 115 and 251 at 4 K (Samara and Peercy). So it probably turns polar too readily with strain or dopants. In PBEsol even the stress-free crystal distorts, by its vibration at (½, ½, ¼), which the real one doesn't.", "A ferroelectric cell's permittivity is that of one frozen domain. So a dopant or strain that makes it more polar can lower it here, and yet raise it at room temperature, by bringing the Curie point nearer. No such permittivity has a check against measurements.", "A finer k-mesh moved a soft mode's force constant by up to 0.1 eV/Å² in rutile, anatase and SrTiO₃, which is about 3% of a permittivity of 100, and 30% of one of 1,000. Equivalent axes can differ by as much. Four cases were repeated whole on finer meshes, which moved their gaps by under 1%.", "In the first 63 repeats in Quantum ESPRESSO, with other potentials, PBEsol's 1/ε differed by a median 3%. Soft crystals differed more: KTaO₃'s permittivity was about 330 here and 2,500 there, and BaO's 109 and 75.", "A doped cell is one arrangement, and not an average over them. So the arrangement, and the cell's shape, can decide the sign of a change, and of a trend with the share.", "The learned potential slightly favours polar forms. Of the first 135 cells that were searched again from another seed, two ended lower, by 1 and 4 meV per formula unit. "], "doubts": ["Some of these results are doubtful; see the notes after them."], "static_permittivity_along_a_b_c": {"r²SCAN+rVV10": [43.7, 43.7, 17.5], "PBEsol": [153, 153, 18.7], "LDA": [73.0, 73.0, 17.8]}, "mean_static_permittivity": {"r²SCAN+rVV10": 35.0, "PBEsol": 108, "LDA": 54.6}, "principal_static_permittivities": {"r²SCAN+rVV10": [17.5, 24.7, 62.7], "PBEsol": [18.7, 32.0, 274], "LDA": [17.8, 27.3, 119]}, "optical_permittivity_along_a_b_c": {"PBEsol on the r²SCAN+rVV10 structure": [5.02, 5.02, 5.58], "PBEsol": [5.04, 5.04, 5.62], "LDA": [4.96, 4.96, 5.52]}, "along b (the most polarisable axis in PBEsol)": {"static_permittivity's_numerical_range": {"r²SCAN+rVV10": [41.1, 46.9], "PBEsol": [103, 391], "LDA": [61.6, 93.2]}, "permittivity_between_fields_of_±1_MV_per_cm": {"r²SCAN+rVV10": 41.9, "PBEsol": 67.9, "LDA": 54.8}, "polarisation_gained_in_each_field_uC_per_cm2": {"r²SCAN+rVV10": [3.62, 3.62], "PBEsol": [5.92, 5.92], "LDA": [4.76, 4.76]}, "energy_stored_in_each_field_J_per_cm3": {"r²SCAN+rVV10": [1.77, 1.77], "PBEsol": [2.34, 2.34], "LDA": [2.09, 2.09]}}, "soft_mode_along_a_b_c_per_cm": {"r²SCAN+rVV10": [68, 68, 432], "PBEsol": [30, 30, 412], "LDA": [45, 45, 427]}, "its_share_of_the_ions'_permittivity": {"r²SCAN+rVV10": [0.53, 0.53, 0.88], "PBEsol": [0.84, 0.84, 0.89], "LDA": [0.71, 0.71, 0.9]}, "the_cell's_lowest_and_highest_optical_vibration_per_cm": {"PBEsol": [30, 820]}, "gap_eV": {"r²SCAN+rVV10": 2.29, "PBEsol": 1.78, "LDA": 1.76, "HSE06": 3.69, "dielectric-dependent hybrid": 3.84}, "dielectric-dependent_hybrid's_share_of_exact_exchange": 0.192, "space_group": {"r²SCAN+rVV10": "Imm2, barely polar", "PBEsol": "Imm2, barely polar", "LDA": "Imm2, barely polar"}, "a_b_c_A": {"r²SCAN+rVV10": [4.448, 4.448, 2.903], "PBEsol": [4.467, 4.467, 2.908], "LDA": [4.423, 4.423, 2.891]}, "angles_deg": {"r²SCAN+rVV10": [90.0, 90.0, 90.0], "PBEsol": [90.0, 90.0, 90.0], "LDA": [90.0, 90.0, 90.0]}, "volume_per_formula_unit_A3": {"r²SCAN+rVV10": 28.71, "PBEsol": 29.01, "LDA": 28.28}, "mean_polar_shift_of_Ti_along_a_b_c_A": {"r²SCAN+rVV10": [0.0, 0.0, 0.002], "PBEsol": [0.0, 0.0, 0.003], "LDA": [0.0, 0.0, 0.002]}, "polarisation_of_the_ions'_shifts_by_formal_charges_uC_per_cm2": {"r²SCAN+rVV10": 0.6, "PBEsol": 0.7, "LDA": 0.7}, "what_explains_them_in_r²SCAN+rVV10": {"by_element": {"Ti": {"mean_bond_A": 1.941, "shortest_bond_A": 1.932, "coordination": 6.0, "largest_shift_A": 0.0, "mean_PBEsol_born_charge_along_a_b_c_e": [5.81, 5.81, 6.32]}, "Ge": {"mean_bond_A": 1.894, "shortest_bond_A": 1.864, "coordination": 6.0, "largest_shift_A": 0.04, "mean_PBEsol_born_charge_along_a_b_c_e": [4.27, 4.27, 4.74]}, "O": {"largest_shift_A": 0.06, "mean_PBEsol_born_charge_along_a_b_c_e": [-2.33, -2.33, -2.57]}}, "framework's_bonds": {"ideal": 48, "lost": 0, "new": 0}, "valence_edge": {"over_the_mean_potential_at_the_oxygen_cores_eV": 123.1, "elements'_shares": {"O": 1.0}}, "conduction_edge": {"over_the_mean_potential_at_the_oxygen_cores_eV": 125.39, "elements'_shares": {"Ti": 0.82, "Ge": 0.1, "O": 0.08}}}, "changes": {"from": "rutile TiO₂, stress-free", "1000 over the mean static permittivity": {"r²SCAN+rVV10": 25.5, "PBEsol": 7.1, "LDA": 14.2, "methods_agree_on_the_sign": "yes"}, "the permittivity between fields of ±1 MV/cm along the most polarisable axis": {"r²SCAN+rVV10": -262.1, "PBEsol": -347.1, "LDA": -217.2, "methods_agree_on_the_sign": "yes"}, "the gap, in eV": {"r²SCAN+rVV10": 0.08, "PBEsol": -0.09, "LDA": -0.08, "HSE06": 0.29, "dielectric-dependent hybrid": 0.84, "methods_agree_on_the_sign": "no"}}, "r²SCAN+rVV10_structure": {"cell_A": [[4.448, 4.448, 0.0], [4.448, -4.448, 0.0], [-4.448, 0.0, -5.805]], "fractional_positions": {"Ti": "0.3749 0.8749 0.7498; 0.7496 0.7496 0.4993", "Ge": "0.1232 0.6232 0.2465; 0.8761 0.3761 0.7522; 0.2503 0.2503 0.5005; 0.6253 0.1253 0.2506; 0.0033 0.0033 0.0065; 0.4986 0.4986 0.9972", "O": "0.3741 0.1835 0.7482; 0.3741 0.5648 0.7482; 0.0520 0.7450 0.4900; 0.4380 0.7450 0.4900; 0.1269 0.3213 0.2539; 0.1269 0.9326 0.2539; 0.1945 0.5000 0.9999; 0.8792 0.0753 0.7584; 0.8792 0.6830 0.7584; 0.5582 0.2509 0.5017; 0.9436 0.2509 0.5017; 0.6205 0.4226 0.2410; 0.3045 0.0028 0.0056; 0.7011 0.0028 0.0056; 0.6205 0.8184 0.2410; 0.8054 0.5000 0.9999"}}, "notes_on_the_results": {"doubts": ["In PBEsol and the LDA a vibration that carries a dipole is so soft that the static permittivity along b (the most polarisable axis in PBEsol) is uncertain by more than 20%.", "The functionals differ more than twofold on the static permittivity along b (the most polarisable axis in PBEsol)."]}, "run_times": ["a search with the learned potential PET-MAD, 6 runs (24 atoms): 45 to 68 s each on 16 vCPUs (AMD EPYC).", "PBEsol relaxation in VASP, 14 runs (24 atoms): 40 to 577 s each on 16 vCPUs (AMD EPYC, Intel Xeon).", "PBEsol forces on displaced atoms in VASP, 16 runs (24 atoms): 512 to 1,238 s each on 16 vCPUs (AMD EPYC, Intel Xeon).", "r²SCAN+rVV10 relaxation in VASP, 8 runs (24 atoms): 495 to 1,492 s each on 16 vCPUs (AMD EPYC, Intel Xeon).", "PBEsol permittivity and Born charges by perturbation theory in VASP, 5 runs (24 atoms): 937 to 2,270 s each on 16 vCPUs (AMD EPYC).", "r²SCAN+rVV10 forces on displaced atoms in VASP, 11 runs (24 atoms): 427 to 924 s each on 16 vCPUs (AMD EPYC, Intel Xeon).", "r²SCAN+rVV10 forces on a crystal that slides across the grid in VASP, 10 runs (24 atoms): 154 to 767 s each on 16 vCPUs (AMD EPYC, Intel Xeon).", "r²SCAN+rVV10 relaxation under constant forces in VASP (24 atoms): 1,025 s on 16 vCPUs (Intel Xeon).", "r²SCAN+rVV10 levels on a fine mesh in VASP (24 atoms): 346 s on 16 vCPUs (AMD EPYC).", "PBEsol relaxation under constant forces in VASP (24 atoms): 374 s on 16 vCPUs (AMD EPYC).", "PBEsol levels on a fine mesh in VASP, 7 runs (24 atoms): 126 to 594 s each on 16 vCPUs (AMD EPYC, Intel Xeon).", "LDA relaxation in VASP, 6 runs (24 atoms): 86 to 877 s each on 16 vCPUs (AMD EPYC).", "LDA forces on displaced atoms in VASP, 5 runs (24 atoms): 132 to 686 s each on 16 vCPUs (AMD EPYC, Intel Xeon).", "LDA permittivity and Born charges by perturbation theory in VASP (24 atoms): 1,385 s on 16 vCPUs (AMD EPYC).", "LDA relaxation under constant forces in VASP (24 atoms): 320 s on 16 vCPUs (AMD EPYC).", "LDA levels on a fine mesh in VASP (24 atoms): 247 s on 16 vCPUs (AMD EPYC).", "HSE06 single point in VASP, 6 runs (24 atoms): 451 to 674 s each on 32 vCPUs (AMD EPYC, Intel Xeon).", "dielectric-dependent hybrid single point in VASP (24 atoms): 891 s on 32 vCPUs (AMD EPYC)."]}